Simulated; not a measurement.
{"formula": "CuAu5Si", "space_group": "P4/mmm", "property": "plasma frequency and Fermi velocity", "method": {"name": "r²SCAN", "program": "The DFT code and BoltzTraP2 26.3.1", "known_error": "In our tests on 28 metals, its plasma frequencies missed the measured ones by 13% in the median and were mostly too high, most of all in the magnets Fe and FeSn, at 1.7 and 2.6 times the measured."}, "notes": ["BoltzTraP2 interpolated the bands from 405 irreducible k-points. The sums over the Fermi surface are at 300 K, without spin–orbit coupling. The plasma frequency is Drude's, unscreened. All electrons are taken to have one mean free path λ, which isn't calculated. Correlations that make electrons heavier are left out."], "caution": "The crystal's structure or ground state is in some doubt; see the notes after the results.", "structure": {"cell": {"a": 4.145, "c": 6.878}, "sites": [["Cu", "1a", 0, 0, 0], ["Au", "1c", 0.5, 0.5, 0], ["Au", "4i", 0, 0.5, 0.2842], ["Si", "1b", 0, 0, 0.5]], "relaxed_in": "r²SCAN", "starting_structure": "a calculated one from the Alexandria database"}, "values": {"plasma_frequency_eV": 7.37, "rms_fermi_velocity_1e5_m_per_s": 10.5, "resistivity_times_mean_free_path_1e-16_ohm_m2": 9.99, "lowest_plasma_frequency_eV": 7.16, "highest_plasma_frequency_eV": 7.47, "resistivity_times_mean_free_path_along_best_axis_1e-16_ohm_m2": 9.55, "resistivity_times_mean_free_path_along_worst_axis_1e-16_ohm_m2": 11.0}, "ground_state": {"method": "r²SCAN", "program": "dft", "energy_above_hull_meV_per_atom": 50, "magnetic_order": "none"}, "notes_on_the_results": {"notes": ["The plasma frequency is 7.47 eV in the ab plane and 7.16 along c, with a root mean square of 7.37. On their own k-mesh, these sums have 0.32 states per eV and atom at the Fermi level.", "The resistivity times λ is 9.55 × 10⁻¹⁶ Ω m² in the ab plane and 11.0 along c, with a harmonic mean of 9.99.", "The remaining notes are on the crystal's structure and ground state.", "Another structure of this formula, one from OQMD in space group P4/mmm too but with its atoms arranged differently, lies 16 meV per atom below the crystal."]}, "run_times": {"this_property": ["r²SCAN single point with band energies, 2 runs (7 atoms, 384 k-points): 14 s (bands at 168 k-points) and 20 s (bands at 75 k-points) on 4 vCPUs.", "r²SCAN single point with band energies, 3 runs (7 atoms, 384 k-points): from 10 s (bands at 405 k-points) to 23 s (bands at 320 k-points) on 16 vCPUs, summing to 44 s.", "BoltzTraP2, band interpolation and Boltzmann transport, 3 runs (7 atoms, 6 bands): from 11 s (75 irreducible k-points) to 12 s (405 irreducible k-points) on 4 vCPUs (Intel Xeon), summing to 34 s.", "Together these used 16 vCPU-minutes."]}}